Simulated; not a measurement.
{"formula": "TiV3O8", "space_group": "Cc", "property": "relaxed structure and formation energy", "method": {"name": "r²SCAN+U (U = 1.4 eV on Ti and 1 eV on V)", "program": "dft", "known_error": "On oxides and halides with a U in our tests, it missed measured formation enthalpies by 0.03 eV per atom and volumes by 1% on average. Its competing phases and elements may have used any of our builds. Put on one zero, their energies agreed within 0.13 meV per atom in nine of ten, but about one magnetic run in fifty ended in another state."}, "notes": ["A learned potential took the relaxation's first steps, and DFT finished it. No distortion of lower symmetry was looked for, except any that an order of spins or orbitals brings, so the crystal may be unstable against one.", "The hull is built from a list of measured and predicted phases of these elements, in the same method. Most of those were relaxed by a learned potential and then loosely by DFT, which in a few left the potential's cell as it was.", "The energies of the metals with a U, and of O₂, F₂ and Cl₂, each have a shift that is fitted to measured formation enthalpies.", "A label such as V1 counts that element's sites, in the structure's order.", "The formation energy is relative to Ti's fitted energy, V's fitted energy and O₂'s fitted energy.", "In our tests on six oxides and oxyhalides of Ti or V with one d electron, the gap in r²SCAN with a U was 0.1 to 0.7 eV too narrow in three, but about 0.8 too wide in the three whose measured gaps are only 0.1 to 0.2 eV.", "r²SCAN+U can choose the wrong magnetic order, or give one to a crystal that really has none.", "A U can give moments to a compound with one d electron that really has none, as it does the metal SrVO₃, and VO₂, whose ions really pair."], "caution": "Some of these results are doubtful; see the notes after them.", "structure": {"cell": {"a": 14.854, "b": 3.713, "c": 12.198, "beta": 124.21}, "sites": [["Ti", "4a", 0, 0.2423, 0], ["V", "4a", 0.0187, 0.3023, 0.3102], ["V", "4a", 0.2085, 0.2002, 0.2955], ["V", "4a", 0.2268, 0.2585, 0.6087], ["O", "4a", 0.0098, 0.2451, 0.8318], ["O", "4a", 0.0329, 0.2577, 0.486], ["O", "4a", 0.0462, 0.2439, 0.1798], ["O", "4a", 0.1757, 0.2505, 0.4225], ["O", "4a", 0.1894, 0.2417, 0.1141], ["O", "4a", 0.2104, 0.2595, 0.7624], ["O", "4a", 0.3602, 0.2538, 0.6851], ["O", "4a", 0.36, 0.2524, 0.4169]], "relaxed_in": "r²SCAN+U (U = 1.4 eV on Ti and 1 eV on V)", "before_relaxation": {"source": "a calculated one from the Alexandria database", "space_group": "Cc", "cell": {"a": 15.121, "b": 3.792, "c": 12.298, "beta": 124.38}, "sites": [["Ti", "4a", 0, 0.2437, 0], ["V", "4a", 0.0108, 0.2958, 0.3044], ["V", "4a", 0.2094, 0.2461, 0.3017], ["V", "4a", 0.2204, 0.2525, 0.6128], ["O", "4a", 0.0064, 0.2455, 0.8296], ["O", "4a", 0.0318, 0.2552, 0.4847], ["O", "4a", 0.0405, 0.2445, 0.1746], ["O", "4a", 0.1713, 0.2535, 0.4187], ["O", "4a", 0.1835, 0.2468, 0.1173], ["O", "4a", 0.2124, 0.253, 0.7642], ["O", "4a", 0.3549, 0.2504, 0.6797], ["O", "4a", 0.3601, 0.25, 0.4145]]}}, "values": {"formation_energy_eV_per_atom": -2.652, "energy_above_hull_meV_per_atom": 22, "band_gap_eV": 0.35, "gap_is_direct": false, "least_direct_gap_eV": 0.82, "density_g_per_cm3": 3.92, "volume_Å3_per_atom": 11.59, "magnetic_order": "ferromagnetic", "kind_of_order_is_decided_in_this_method": false, "net_moment_μB_per_formula_unit": 3.0, "dimensions_of_bonding": 3, "is_polar": true, "nearest_neighbours_Å": {"V–O": 1.65, "Ti–O": 1.73}, "neighbours": {"Ti": "6 O at 1.73 to 2.33 Å [TiO₆ octahedron, uneven bonds, angles 76 to 104°]", "V1 and V2": "6 O at 1.72 to 2.07 Å [VO₆ octahedron, uneven bonds, angles 74 to 109°]", "V3": "6 O (1 at 1.65, 4 at 1.95 to 2.02 and 1 at 2.39 Å) [VO₆ octahedron, uneven bonds, angles 74 to 105°]", "O1": "2 V at 1.72 and 2.06 Å and 1 Ti at 2.14 Å", "O2": "2 Ti at 1.95 Å and 2 V at 2.04 and 2.39 Å", "O3": "2 V at 1.87 and 2.00 Å and 1 Ti at 1.89 Å", "O4": "3 V (1 at 1.88, 1 at 1.94 and 1 at 1.95 Å)", "O5": "3 V (2 at 1.95 and 1 at 2.07 Å) and 1 Ti at 2.33 Å", "O6": "3 V (1 at 1.76, 1 at 2.02 and 1 at 2.05 Å)", "O7": "2 V at 1.65 and 1.97 Å (167° apart)", "O8": "1 Ti at 1.73 Å and 1 V at 1.88 Å (Ti–O–V 167°)"}, "shortest_distances_of_other_pairs_Å": {"V–V": 2.95, "Ti–V": 3.0, "Ti–Ti": 3.71}, "lowest_mixture_of_other_formulas": [{"formula": "VO2", "space_group": "P2_1/c", "share_of_atoms": 0.75, "formation_energy_eV_per_atom": -2.465, "structure_is_from": "our own calculations"}, {"formula": "TiO2", "space_group": "I4_1/amd", "share_of_atoms": 0.25, "formation_energy_eV_per_atom": -3.301, "structure_is_from": "the Materials Project"}], "energy_above_that_mixture_meV_per_atom": 22}, "notes_on_the_results": {"notes": ["Through its 6 O, Ti shares edges with 5 V, and corners with 2 Ti (Ti–O–Ti 144°) and 2 V. Through its 6 O, V1 shares edges with 2 Ti and 2 V, and corners with 1 Ti and 3 V (V–O–V 158 to 167°). Through its 6 O, V2 shares edges with 1 Ti and 3 V, and corners with 1 Ti and 3 V (V–O–V 148 to 154°). Through its 6 O, V3 shares edges with 2 Ti and 3 V, and corners with 4 V (V–O–V 144 to 167°).", "The TiO₂ in the mixture lies 8 meV per atom below its usual form, which is in space group P4_2/mnm (COD 9001681).", "Another structure of this formula, one from the Materials Project in space group Cm, lies 3 meV per atom above the crystal, which counts as a tie, and has nearly the same volume.", "The magnetic order is undecided, since the lowest states are too close to rank with confidence.", "The gap depends on the order: in r²SCAN+U and on the same k-points, another state, with opposed spins and no net moment, has a gap that is 0.25 eV wider.", "Occupations of the d shells' natural orbitals, out of 1 for each spin, with U = 1.4 eV on Ti and 1 eV on V: Ti, majority 0.29, 0.26, 0.24, 0.21, 0.15 and minority 0.28, 0.25, 0.20, 0.18, 0.14; V1, majority 0.95, 0.35, 0.30, 0.27, 0.23 and minority 0.30, 0.28, 0.20, 0.18, 0.10; V2, majority 0.96, 0.34, 0.30, 0.28, 0.25 and minority 0.29, 0.27, 0.19, 0.17, 0.11; V3, majority 0.94, 0.34, 0.32, 0.29, 0.27 and minority 0.29, 0.25, 0.22, 0.19, 0.10.", "The electrons with a U may settle in several states, and this is the lowest that a search found in this cell.", "The band gap is indirect, from the zone-boundary point k = (0.5, 0.5, 0) to the zone-boundary point k = (1, 0, 0). Both edges of the gap belong to the majority spin. The least direct gap within one spin lies at the zone-boundary point k = (1, 0, 0). Here k is in the reciprocal axes of the conventional cell."]}, "run_times": {"relaxation_and_ground_state": ["The learned potential PET-OMat, first guess at the structure, which DFT may not use (24 atoms): 11 s on 4 vCPUs (Intel Xeon).", "r²SCAN+U single point, 5 runs (24 atoms): from 18 s (20 k-points, spin-polarised, light settings) to 49 s (36 k-points, spin-polarised) on 4 vCPUs (AMD EPYC), summing to 2.3 min.", "r²SCAN+U single point, 28 runs (spin-polarised): from 19 s (24 atoms, 80 k-points, light settings) to 6.8 min (96 atoms, 48 k-points) on 16 vCPUs, summing to 30 min.", "r²SCAN+U search for the lowest filling of the orbitals, 2 runs (24 atoms, 16 k-points, spin-polarised, light settings): 27 s to 2.5 min each on 4 vCPUs (AMD EPYC).", "r²SCAN+U relaxation, 4 runs (spin-polarised): from 85 s (48 atoms, 40 k-points, 6 steps) to 16 min (96 atoms, 24 k-points, 6 steps) on 16 vCPUs, summing to 24 min.", "r²SCAN+U single point with band energies, 3 runs (24 atoms, 192 k-points, spin-polarised): from 40 s (bands at 22 k-points) to 3.4 min (bands at 40 k-points) on 16 vCPUs, summing to 6.1 min.", "Together these used 16 vCPU-hours."]}}